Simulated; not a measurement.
{"formula": "V4O7F5", "space_group": "P1", "property": "band gap", "method": {"name": "HSE06, without phonons or spin–orbit coupling", "program": "dft", "known_error": "In our tests on seven magnetic oxides of Ti or V, HSE06's gap was 0.9 to 2.2 eV wider than the measured one."}, "notes": ["Whether the gap is direct is judged in the zone of the magnetic cell, which is twice as large as the crystal's primitive cell and folds its bands.", "Excitations within a partly filled d shell can absorb light far below this gap.", "The remaining notes are on the crystal's structure and ground state.", "r²SCAN+U can choose the wrong magnetic order, or give one to a crystal that really has none.", "A U can give moments to a compound with one d electron that really has none, as it does the metal SrVO₃, and VO₂, whose ions really pair."], "values": {"band_gap_eV": 2.71, "gap_type": "direct", "least_direct_gap_eV": 2.71, "sizes_of_the_largest_moments_within_atomic_spheres_μB": {"V": 0.68, "O": 0.11}}, "structure": {"cell": {"a": 5.148, "b": 5.251, "c": 8.936, "alpha": 72.91, "beta": 90.06, "gamma": 61.37}, "sites": [["V", "1a", 0, 0, 0], ["V", "1a", 0.2091, 0.4792, 0.7506], ["V", "1a", 0.4517, 0.9634, 0.5052], ["V", "1a", 0.7478, 0.4568, 0.2634], ["O", "1a", 0.1032, 0.2657, 0.3568], ["O", "1a", 0.1027, 0.2623, 0.9322], ["O", "1a", 0.1437, 0.774, 0.8975], ["O", "1a", 0.2545, 0.2643, 0.646], ["O", "1a", 0.3068, 0.7564, 0.6053], ["O", "1a", 0.6392, 0.7778, 0.3905], ["O", "1a", 0.7495, 0.2635, 0.1524], ["F", "1a", 0.277, 0.7589, 0.1864], ["F", "1a", 0.602, 0.2807, 0.4309], ["F", "1a", 0.6152, 0.2565, 0.8666], ["F", "1a", 0.7683, 0.7691, 0.1082], ["F", "1a", 0.7858, 0.7835, 0.6757]], "relaxed_in": "r²SCAN+U (U = 1 eV on V)", "starting_structure": "a calculated one from the Materials Project"}, "ground_state": {"method": "r²SCAN+U", "program": "dft", "energy_above_hull_meV_per_atom": 15, "band_gap_eV": 1.46, "magnetic_order": "antiferromagnetic"}, "run_times": {"this_property": ["HSE06 single point with band energies (32 atoms, 16 k-points, bands at 4 k-points, spin-polarised): 87 s on 16 vCPUs (Intel Xeon)."]}}